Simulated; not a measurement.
{"formula": "Sc2CoZn", "space_group": "Cmcm", "property": "magnetic ground state among collinear orders", "method": {"name": "r²SCAN", "program": "dft", "known_error": "On metals of V to Ni other than oxides and halides in our tests, it told rightly whether a magnet has a net moment or is an antiferromagnet in 82 of 96, made strong magnets' net moments 14% too large on average, and gave moments to 13 of 22 that have no magnetic order. Its competing phases and elements may have used any of our builds. Put on one zero, their energies agreed within 0.13 meV per atom in nine of ten, but about one magnetic run in fifty ended in another state."}, "notes": ["The moments are spins alone, and a site's is that within a sphere whose radius is about 0.4 of its atom's shortest bond.", "The polarisation is averaged over about 0.1 eV.", "Moments that are too large can reverse the polarisation's sign, as they do in iron.", "r²SCAN puts the magnetic metals Cr, Fe and Co too low in energy beside many of their compounds, so one that has been made can seem unstable, most of all where that element is among its competing phases.", "In our tests r²SCAN made most magnetic metals' net moments too large, a few by over half. A weak moment can be several times too large, and even a large one may not be real."], "caution": "Some of these results are doubtful; see the notes after them.", "values": {"magnetic_order": "ferromagnetic", "kind_of_order_is_decided_in_this_method": true, "net_moment_μB_per_formula_unit": 0.52, "magnetisation_T": 0.089, "site_moments_μB": {"Sc": -0.22, "Co": 1.48}, "spin_polarisation_at_fermi_level_percent": 18, "list_of_orders": [{"order": "parallel spins", "energy_meV_per_magnetic_atom": 0}, {"order": "spins opposed in none of the Co–Co pairs at 3.28 Å, 1/3 at 4.58 Å and 1/3 at 7.27 Å", "energy_meV_per_magnetic_atom": 11.8}, {"order": "spins opposed in none of the Co–Co pairs at 3.28 Å, 1/3 at 4.58 Å and half at 7.27 Å", "energy_meV_per_magnetic_atom": 27}, {"order": "spins opposed in none of the Co–Co pairs at 3.28 Å, 2/3 at 4.58 Å and 2/3 at 7.27 Å", "energy_meV_per_magnetic_atom": 45}, {"order": "spins opposed in all of the Co–Co pairs at 3.28 Å, 2/3 at 4.58 Å and 1/3 at 7.27 Å", "energy_meV_per_magnetic_atom": 110}]}, "structure": {"cell": {"a": 6.465, "b": 9.258, "c": 4.586}, "sites": [["Sc", "8g", 0.2396, 0.1241, 0.25], ["Co", "4c", 0, 0.8731, 0.25], ["Zn", "4c", 0, 0.3739, 0.25]], "relaxed_in": "r²SCAN", "starting_structure": "a calculated one from the Open Quantum Materials Database"}, "ground_state": {"method": "r²SCAN", "program": "dft", "energy_above_hull_meV_per_atom": 35}, "notes_on_the_results": {"notes": ["By their coarse meshes of k-points, the list's energies can be several meV off.", "The crystal lies 35 meV per atom above another structure of this formula, one from Alexandria in space group P4/mmm.", "This is the lowest state found from 11 collinear starts. The list's distances and energies, per Co, are from rougher runs with fewer k-points, on the structure relaxed from parallel spins. With the two compared states relaxed and with the full k-points, the best other state of short period (spins opposed in none of the pairs at 3.28 Å, 1/3 at 4.58 Å and half at 7.27 Å) lies 21 meV per Co higher. An order that turns over less often, as with two layers up and two down, or unevenly, as with one spin in four, lies closer to parallel spins, at +9.0 meV per Co with the full k-points, but isn't counted as the best other state. The list leaves out further states, from +76 up."]}}